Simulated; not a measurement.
{"formula": "LaNiZn", "space_group": "P-62m", "property": "relaxed structure and formation energy", "method": {"name": "r²SCAN", "program": "dft", "known_error": "On alloys and other crystals with few anions or none in our tests, it missed measured formation enthalpies by 0.05 eV per atom and volumes by 1.5% on average."}, "notes": ["A learned potential took the relaxation's first steps, and DFT finished it. No distortion of lower symmetry was looked for, except any that an order of spins or orbitals brings, so the crystal may be unstable against one.", "The hull is built from a list of measured and predicted phases of these elements, in the same method. Most of those were relaxed by a learned potential and then loosely by DFT, which in a few left the potential's cell as it was.", "In our tests the cohesive energies of 22 transition metals missed by 0.4 eV per atom on average, and a compound carries its elements' errors in proportion.", "The states at the Fermi level are averaged over about 0.1 eV.", "A label such as Ni1 counts that element's sites, in the structure's order.", "The formation energy is relative to double hcp La, ferromagnetic fcc Ni and hcp Zn."], "structure": {"cell": {"a": 7.244, "c": 3.907}, "sites": [["La", "3f", 0.4188, 0, 0], ["Ni", "1a", 0, 0, 0], ["Ni", "2d", "1/3", "2/3", 0.5], ["Zn", "3g", 0.7771, 0, 0.5]], "relaxed_in": "r²SCAN", "before_relaxation": {"source": "a calculated one from the Materials Project", "space_group": "P-62m", "cell": {"a": 7.244, "c": 3.901}, "sites": [["La", "3f", 0.4179, 0, 0], ["Ni", "1a", 0, 0, 0], ["Ni", "2d", "1/3", "2/3", 0.5], ["Zn", "3g", 0.7761, 0, 0.5]]}}, "values": {"formation_energy_eV_per_atom": -0.352, "energy_above_hull_meV_per_atom": 7, "cohesive_energy_eV_per_atom": 3.7, "band_gap_eV": 0.0, "states_at_fermi_level_per_eV_per_atom": 0.7, "unenhanced_sommerfeld_coefficient_mJ_per_K2_per_mol_of_atoms": 1.66, "density_g_per_cm3": 7.38, "volume_Å3_per_atom": 19.73, "magnetic_order": "none", "dimensions_of_bonding": 3, "is_polar": false, "nearest_neighbours_Å": {"Ni–Zn": 2.53, "La–Ni": 2.92}, "neighbours": {"La": "5 Ni (4 at 2.92 and 1 at 3.03 Å), 6 Zn (2 at 3.25 and 4 at 3.28 Å) and 4 La at 3.76 Å", "Ni1": "6 Zn at 2.53 Å and 3 La at 3.03 Å", "Ni2": "3 Zn at 2.90 Å and 6 La at 2.92 Å", "Zn": "4 Ni (2 at 2.53 and 2 at 2.90 Å), 2 Zn at 2.80 Å and 6 La (2 at 3.25 and 4 at 3.28 Å)"}, "shortest_distances_of_other_pairs_Å": {"Ni–Ni": 3.91}, "lowest_mixture_of_other_formulas": [{"formula": "La3Ni4Zn2", "space_group": "C2/m", "share_of_atoms": 0.512, "formation_energy_eV_per_atom": -0.342, "structure_is_from": "OQMD"}, {"formula": "LaNiZn2", "space_group": "Cmcm", "share_of_atoms": 0.293, "formation_energy_eV_per_atom": -0.406, "structure_is_by_analogy": true}, {"formula": "La11Ni4Zn9", "space_group": "Cmmm", "share_of_atoms": 0.195, "formation_energy_eV_per_atom": -0.332, "structure_is_from": "Alexandria"}], "energy_above_that_mixture_meV_per_atom": 7}, "notes_on_the_results": {"notes": ["Another structure of this formula, one built by analogy with a form of LaPdZn, in space group Pnma, lies 3 meV per atom below the crystal, which counts as a tie, and has nearly the same volume.", "The relaxed crystal is itself among the listed phases, one from the Materials Project, and the Materials Project or the COD lists a sample in its space group.", "No lower state came from starting with parallel spins."]}, "run_times": {"relaxation_and_ground_state": ["r²SCAN single point, 5 runs (9 atoms): from 11 s (225 k-points, light settings) to 43 s (225 k-points, spin-polarised, light settings) on 4 vCPUs (AMD EPYC), summing to 1.9 min.", "r²SCAN relaxation (9 atoms, 250 k-points, 7 steps): 65 s on 4 vCPUs (AMD EPYC).", "r²SCAN single point with band energies (9 atoms, 360 k-points, bands at 128 k-points): 21 s on 16 vCPUs (AMD EPYC).", "Together these used 18 vCPU-minutes."]}}